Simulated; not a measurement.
{"formula": "Sr(OH)Br", "space_group": "C2/m", "property": "electronic permittivity and Born charges", "method": {"name": "HSE06 perturbation theory, with the ions held, on the structure from r²SCAN", "program": "dft", "known_error": "In our tests of HSE06 on 19 crystals without moments, the electronic permittivity was typically 2% from the measured one, and at worst 35% too low, but no tested crystal was molecular or hydrogen-bonded."}, "notes": ["The indices and the reflectance, at normal incidence, hold well below the gap and above the vibrations, and the polarisability is by Clausius and Mossotti's relation. A single permittivity is a mean over directions, and the single index and the reflectance follow from the mean electronic permittivity. The principal indices are listed lowest first, and the birefringence is their spread.", "Tensors have x along a and y in the plane of a and b, and a Born tensor is that of the atom at its site's listed position, with a row for each direction of the field.", "The structure's stability wasn't tested in HSE06.", "The remaining notes are on the crystal's structure and ground state.", "The gap in r²SCAN is typically 20 to 30% too narrow, by our tests."], "caution": "Some of these results are doubtful; see the notes after them.", "values": {"electronic_permittivity": 2.75, "refractive_index": 1.66, "principal_refractive_indices": [1.648, 1.663, 1.665], "birefringence": 0.017, "reflectance_below_the_gap": 0.061, "electronic_polarisability_Å3_per_formula_unit": 7.31, "electronic_permittivity_tensor": [[2.75, 0, 0.03], [0, 2.77, 0], [0.03, 0, 2.73]], "born_charges_e": [{"site": "Sr", "mean": 2.39, "tensor": [[2.32, 0, 0], [0, 2.46, 0], [0.01, 0, 2.38]]}, {"site": "O", "mean": -1.58, "tensor": [[-1.25, 0, -0.05], [0, -1.86, 0], [-0.06, 0, -1.64]]}, {"site": "H", "mean": 0.35, "tensor": [[0.22, 0, 0.07], [0, 0.47, 0], [0.06, 0, 0.37]]}, {"site": "Br", "mean": -1.16, "tensor": [[-1.29, 0, -0.03], [0, -1.08, 0], [-0.01, 0, -1.1]]}]}, "structure": {"cell": {"a": 11.072, "b": 4.3, "c": 7.292, "beta": 106.85}, "sites": [["Sr", "4i", 0.1999, 0, 0.2733], ["O", "4i", 0.3503, 0, 0.5986], ["H", "4i", 0.4402, 0, 0.618], ["Br", "4i", 0.1072, 0, 0.8191]], "relaxed_in": "r²SCAN", "starting_structure": "a calculated one from the Materials Project"}, "ground_state": {"method": "r²SCAN", "program": "dft", "energy_above_hull_meV_per_atom": 0, "magnetic_order": "none"}, "notes_on_the_results": {"notes": ["Those differ slightly, which adds to the error of any difference between the runs, and can by itself fail a check.", "The field's first k-mesh was too coarse, so HSE06's response is from a finer one."]}, "run_times": {"this_property": ["HSE06 single point (8 atoms, 16 k-points): 9 s on 16 vCPUs (AMD EPYC).", "HSE06 DFPT permittivity and Born charges with their ground state (8 atoms, 16 k-points): 2.4 min on 16 vCPUs (AMD EPYC).", "HSE06 DFPT permittivity and Born charges with their ground state (8 atoms, 72 k-points, further k-points of its own for the field's response): 63 s on 16 vCPUs (AMD EPYC).", "Together these used 57 vCPU-minutes."]}}